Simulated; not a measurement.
{"formula": "Ca3MnBr2Cl6", "space_group": "C2/m", "property": "effective masses", "method": {"name": "r²SCAN+U+rVV10 without spin–orbit coupling or phonons, as the bare bands' conductivity masses, averaged over each edge's carriers at 300 K", "program": "The DFT code and BoltzTraP2 26.3.1"}, "notes": ["A carrier's mass is the harmonic mean over directions.", "The distance to the next band is the least at one k-point, among the states within 0.1 eV of the edge.", "A density-of-states mass is that of one band with both spins which would hold as many carriers.", "The moments are held in their order, which a real crystal may have lost at 300 K. Another order, even of nearly the same energy, can halve or double a heavy mass.", "These masses can depend strongly on the U, and with the same U two codes differed by a quarter in one of our tests. Real carriers in such a crystal may hop as small polarons, which are left out.", "Coordinates of k are in the reciprocal axes of the conventional cell.", "The remaining notes are on the crystal's structure and ground state.", "In our tests on five chlorides and bromides, the gap in r²SCAN with a U was up to 1.5 eV too narrow.", "r²SCAN+U+rVV10 can choose the wrong magnetic order, or give one to a crystal that really has none."], "caution": "Some of these results are doubtful; see the notes after them.", "values": {"electron_mass_mₑ": 0.92, "electron_masses_by_direction_mₑ": {"at 8° from a": 0.76, "along b": 0.81, "at 8° from the normal to the ab plane": 1.4}, "electron_density_of_states_mass_mₑ": 0.8, "effective_density_of_conduction_states_at_300_K_per_cm3": 1.8e+19, "conduction_bottom_at": "Γ", "distance_to_the_next_conduction_band_of_its_spin_eV": 0.15, "distance_to_the_conduction_bottom_of_the_other_spin_eV": 0.01, "hole_mass_mₑ": 16, "hole_masses_by_direction_mₑ": {"along b": 14, "at 29° from [101]": 15, "at 13° from [10−1]": 20}, "hole_density_of_states_mass_mₑ": 9.1, "effective_density_of_valence_states_at_300_K_per_cm3": 6.9e+20, "valence_top_at": "zone-boundary point k = (0, 0, 0.5)", "distance_to_the_next_valence_band_of_its_spin_eV": 0.14, "distance_to_the_valence_top_of_the_other_spin_eV": 0.47}, "structure": {"cell": {"a": 13.657, "b": 7.864, "c": 6.107, "beta": 92.87}, "sites": [["Ca", "2a", 0, 0, 0], ["Ca", "4f", 0.25, 0.25, 0.5], ["Mn", "2d", 0, 0.5, 0.5], ["Br", "4i", 0.1809, 0, 0.7897], ["Cl", "4i", 0.3399, 0, 0.2766], ["Cl", "8j", 0.0738, 0.2603, 0.2653]], "relaxed_in": "r²SCAN+U+rVV10 (U = 1.7 eV on Mn)", "starting_structure": "a calculated one from the Alexandria database"}, "ground_state": {"method": "r²SCAN+U+rVV10", "program": "dft", "energy_above_hull_meV_per_atom": 48, "magnetic_order": "ferromagnetic", "kind_of_order_is_decided_in_this_method": false}, "notes_on_the_results": {"notes": ["The remaining notes are on the crystal's structure and ground state.", "The magnetic order is undecided, since the lowest states are too close to rank with confidence."], "on_the_method": {"known_error": "We have no test on magnets or on bands as narrow as its holes', whose masses depend strongly on the functional and the U, and whose real carriers often hop as small polarons."}}, "run_times": {"this_property": ["r²SCAN+U+rVV10 single point with band energies, 5 runs (12 atoms, 144 k-points, spin-polarised): from 34 s (bands at 55 k-points) to 68 s (bands at 75 k-points) on 16 vCPUs (Intel Xeon), summing to 4.1 min.", "BoltzTraP2, band interpolation and Boltzmann transport (12 atoms, 8 bands, 320 irreducible k-points): 6 s on 4 vCPUs (AMD EPYC).", "Together these used 66 vCPU-minutes."]}}